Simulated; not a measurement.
{"formula": "Pd8P2Te", "space_group": "C2/m", "property": "electric field gradients and quadrupole couplings", "method": {"name": "r²SCAN", "program": "dft", "known_error": "In our tests on 74 crystals, 83 quadrupole couplings of various elements lay typically 10% from the measured ones, and within 25% four times in five, though small ones can be far off."}, "notes": ["The gradients are for atoms at rest. Vzz is the tensor's principal value of largest size. A site's number counts its element's sites in the structure's order.", "Spin–orbit coupling is left out, which can move the gradients at and beside Te. In our tests it moved some heavy elements' by next to nothing, and Bi's in Bi₂Se₃ by over half."], "caution": "Some of these results are doubtful; see the notes after them.", "values": {"sites": {"Pd1": {"Vzz_1e21_V_per_m2": null}, "Pd2": {"Vzz_1e21_V_per_m2": null}, "Pd3": {"Vzz_1e21_V_per_m2": null}, "Pd4": {"Vzz_1e21_V_per_m2": null}, "P": {"Vzz_1e21_V_per_m2": 2.18, "asymmetry": 0.68, "Vzz_axis": "along b"}, "Te": {"Vzz_1e21_V_per_m2": 9.26, "asymmetry": 0.65}}}, "structure": {"cell": {"a": 15.007, "b": 3.941, "c": 6.275, "beta": 113.21}, "sites": [["Pd", "4i", 0.0941, 0, 0.4746], ["Pd", "4i", 0.1819, 0, 0.9737], ["Pd", "4i", 0.3022, 0, 0.6764], ["Pd", "4i", 0.4555, 0, 0.2462], ["P", "4i", 0.3154, 0, 0.3205], ["Te", "2a", 0, 0, 0]], "relaxed_in": "r²SCAN", "starting_structure": "a calculated one from the Alexandria database"}, "ground_state": {"method": "r²SCAN", "program": "dft", "energy_above_hull_meV_per_atom": 51, "magnetic_order": "none"}, "notes_on_the_results": {"notes": ["In 10²¹ V/m², Vzz comes out as −4.2 (asymmetry 0.40) at Pd1, −3.26 (asymmetry 0.97) at Pd2, +2.94 (asymmetry 0.42) at Pd3 and +7.84 (asymmetry 0.20) at Pd4. That isn't given as a value, since it's what is left of large parts that cancel, on which our codes have disagreed.", "By Löwdin's projections, P's p orbital along the axis of Vzz holds 1.15 electrons, and the two across it 1.18 each on average. These counts move charge from anions to cations, so they compare only between sites with like neighbours, and to about 0.03 electron. In our tests an imbalance of under 0.2 electron followed the gradient poorly.", "At Te, a coarser mesh of k-points may change the gradient by up to a quarter, or by 0.04 × 10²¹ V/m² where it is small.", "Where the asymmetry is near 1, Vzz's sign and axis say little."]}, "run_times": {"this_property": ["r²SCAN single point with electric field gradients, 2 runs (11 atoms): 21 s (512 k-points) and 30 s (1,080 k-points) on 16 vCPUs (Intel Xeon).", "r²SCAN single point (11 atoms, 512 k-points): 10 s on 16 vCPUs (AMD EPYC).", "Together these used 16 vCPU-minutes."]}}